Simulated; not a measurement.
{"material": "amorphous Zr₆₈Al₁₆Si₁₆ oxide", "family": "amorphous high-κ oxides", "design": {"base": "Zr", "second": "Si", "second_percent": 16, "third": "Al", "third_percent": 16, "fourth": null, "fourth_percent": 0, "nitrogen": 0}, "nominal_atomic_percent": {"Al": 5.48, "O": 65.75, "Si": 5.48, "Zr": 23.29}, "method": "One cell of this glass, which learned potentials quenched from the melt and DFT then relaxed. One cell's values scatter about the glass's. Springs kept the hot anions from pairing. So fast a quench leaves more disorder than a real glass has, and the composition may really crystallise or unmix. VASP then calculated the cells in r²SCAN+rVV10 at one k-point, without spin. A cell counts as relaxed if no force is over 0.15 eV/Å. A learned potential proposes how the ions follow a strain or a field, and directions in which it slides are pinned. That can leave one cell's modulus a fifth too high. The moduli are Voigt's averages, an upper bound. Neighbours are counted within 1.32 times the cation's usual distance to its three nearest anions, and their means are over the cations. The mean bond length averages each kind of bond's median. The formation energy is from the elements' crystals and molecules, whose runs had their own cutoff and k-meshes, with no correction. The electrons' responses are plain r²SCAN's. The spectrum is of independent electrons on a finer mesh, with the empty bands raised by HSE06's shift. Tauc's line is fitted where α is 30,000 to 200,000 per cm, and no gap is given where it ends well below the cells' lowest transitions. The index is at 633 nm, from ε∞ in a finite field, with that spectrum's dispersion.", "check_against_measurements": {"summary": "Against measurements on dense films and bulk glasses of oxides and oxynitrides, this method's mean error, and its root-mean-square error in a change, were: density 1% low and 5% (45 cases); Young's modulus 18% low and 21% (29 cases); index 1% high and 3% (34 cases); dielectric constant κ 3% low and 37% (76 cases); Tauc gap 13% low and 23% (31 cases, and 1 with no value). Over amorphous materials of all sorts, they were 1% high and 2% for 50 bond lengths, and 1% high and 13% for 53 coordination numbers. No formation energy or thermal conductivity was compared.", "properties": {"density": {"bar": "met", "least_change_taken_as_resolved": "12%"}, "Young's modulus": {"bar": "missed, with an error in a change of 21% (23% among films), against a bar of 11% and 64% for predicting no change", "least_change_taken_as_resolved": "26%"}, "refractive index": {"bar": "missed, with an error in a change of 4.1% among films, against a bar of 3.5% and 19% for predicting no change", "least_change_taken_as_resolved": "7%"}, "dielectric constant κ": {"bar": "missed, with an error in a change of 37% (45% among films), against a bar of 15% and 90% for predicting no change", "least_change_taken_as_resolved": "57%"}, "Tauc gap": {"bar": "missed, with an error in a change of 23%, against a bar of 9% and 39% for predicting no change", "least_change_taken_as_resolved": "26%"}, "mean bond length": {"bar": "missed, with an error in a change of 2.7% among films, against a bar of 2% and 22% for predicting no change", "least_change_taken_as_resolved": "4%"}, "mean coordination number": {"bar": "missed, with an error in a change of 13% (15% among films), against a bar of 10% and 69% for predicting no change", "least_change_taken_as_resolved": "17%"}}}, "known_limit": "In the comparison with measurements, five of nine films with much La or Zr had a calculated κ of 1.6 to 1.8 times the measured one, though two of LaLuO₃ had a third too little. So a rise in κ that comes from adding either may not be real.", "atoms_in_the_cell": {"Al": 4, "O": 64, "Si": 6, "Zr": 23}, "density_g_per_cm3": 4.728, "youngs_modulus_gpa": 139.153, "mean_coordination": 5.879, "mean_bond_length_angstrom": 2.046, "formation_energy_ev_per_atom": -3.507, "static_dielectric_constant": 16.391, "refractive_index": 2.014, "tauc_gap_ev": 5.492, "bulk_modulus_gpa": 125.877, "shear_modulus_gpa": 52.88, "electronic_dielectric_constant": 3.941, "hse06_gap_between_levels_at_gamma_ev": 5.56, "failures": [], "structure_from_the_learned_potential": {"cubic_cell_side_angstrom": 10.61, "positions_angstrom": {"Al": [[7.164, 3.563, 1.242], [4.469, 9.027, 5.983], [3.101, 0.592, 0.588], [5.254, 1.054, 7.262]], "O": [[9.692, 1.261, 1.744], [4.878, 8.301, 1.01], [9.268, 8.156, 6.358], [0.59, 9.808, 2.11], [3.428, 1.34, 9.345], [6.502, 0.331, 6.319], [10.061, 6.371, 8.339], [5.909, 1.557, 8.815], [6.368, 7.349, 9.406], [9.357, 7.354, 3.354], [3.242, 0.393, 2.356], [1.069, 1.218, 4.278], [4.595, 1.615, 0.711], [2.052, 4.533, 7.95], [1.44, 1.307, 0.392], [7.062, 1.796, 1.453], [10.303, 10.031, 10.45], [4.19, 10.162, 7.351], [2.439, 5.89, 1.963], [3.93, 3.681, 9.666], [4.996, 5.396, 7.543], [7.401, 5.963, 4.527], [0.672, 3.091, 5.929], [1.183, 4.48, 10.556], [8.588, 3.811, 0.115], [8.3, 9.216, 1.404], [5.553, 3.635, 2.262], [8.293, 9.228, 8.955], [10.069, 3.722, 8.59], [2.813, 9.635, 10.354], [7.034, 1.607, 4.043], [7.318, 3.146, 7.057], [1.171, 8.165, 4.509], [1.348, 6.354, 6.327], [3.598, 7.475, 6.002], [7.559, 5.206, 8.597], [4.392, 2.461, 6.641], [4.417, 6.531, 3.627], [3.686, 6.501, 9.659], [6.678, 7.579, 2.797], [5.658, 4.231, 4.971], [1.535, 3.385, 2.222], [3.082, 4.523, 5.246], [6.226, 3.438, 10.195], [5.887, 8.612, 5.032], [9.127, 4.93, 5.781], [0.021, 9.999, 7.898], [3.808, 2.455, 4.127], [3.841, 9.86, 4.567], [9.002, 1.215, 5.956], [0.926, 7.488, 0.306], [10.389, 5.502, 1.691], [7.073, 7.07, 6.708], [2.099, 8.217, 8.083], [5.958, 10.334, 2.529], [8.959, 1.177, 9.004], [2.84, 8.285, 2.672], [7.99, 4.416, 2.621], [0.814, 5.091, 4.065], [6.253, 5.784, 0.933], [1.601, 10.098, 6.054], [1.408, 1.51, 7.98], [8.205, 10.018, 4.357], [8.782, 6.986, 0.096]], "Si": [[7.633, 0.71, 5.267], [4.888, 2.33, 9.862], [0.23, 0.424, 1.037], [9.484, 10.283, 9.05], [4.316, 3.432, 5.374], [1.295, 4.828, 1.559]], "Zr": [[7.764, 7.987, 4.888], [1.999, 10.01, 3.79], [2.889, 7.668, 0.587], [9.343, 5.373, 3.691], [9.829, 5.226, 10.144], [7.999, 0.373, 2.422], [3.118, 6.306, 7.634], [0.112, 4.786, 6.969], [1.761, 3.157, 4.166], [7.918, 2.863, 8.886], [8.205, 7.343, 8.293], [2.379, 10.246, 8.396], [0.647, 8.285, 6.533], [4.891, 8.682, 3.094], [2.001, 3.017, 9.236], [0.311, 1.118, 6.284], [5.56, 5.424, 9.549], [10.035, 8.024, 1.469], [6.836, 7.815, 0.72], [2.449, 6.55, 4.221], [6.953, 4.996, 6.424], [6.014, 5.455, 3.081], [5.179, 1.629, 2.694]]}}, "structure_relaxed_by_dft": {"cubic_cell_side_angstrom": 10.608, "positions_angstrom": {"Al": [[7.158, 3.564, 1.238], [4.472, 9.024, 5.978], [3.108, 0.586, 0.589], [5.263, 1.043, 7.272]], "O": [[9.689, 1.287, 1.75], [4.87, 8.297, 1.004], [9.267, 8.148, 6.346], [0.59, 9.823, 2.112], [3.439, 1.335, 9.34], [6.509, 0.318, 6.329], [10.058, 6.377, 8.338], [5.923, 1.544, 8.824], [6.367, 7.349, 9.394], [9.359, 7.347, 3.347], [3.251, 0.385, 2.356], [1.064, 1.213, 4.288], [4.594, 1.616, 0.711], [2.041, 4.528, 7.956], [1.454, 1.321, 0.398], [7.052, 1.801, 1.455], [10.306, 10.057, 10.447], [4.195, 10.156, 7.348], [2.441, 5.88, 1.959], [3.936, 3.68, 9.647], [4.997, 5.388, 7.536], [7.412, 5.968, 4.517], [0.672, 3.087, 5.937], [1.185, 4.466, 10.554], [8.575, 3.825, 0.114], [8.305, 9.231, 1.396], [5.54, 3.641, 2.258], [8.29, 9.218, 8.981], [10.05, 3.733, 8.589], [2.805, 9.631, 10.357], [7.016, 1.615, 4.045], [7.305, 3.145, 7.049], [1.17, 8.158, 4.509], [1.351, 6.35, 6.325], [3.59, 7.481, 5.999], [7.559, 5.212, 8.588], [4.409, 2.456, 6.655], [4.418, 6.533, 3.616], [3.682, 6.487, 9.655], [6.689, 7.583, 2.785], [5.657, 4.239, 4.969], [1.547, 3.368, 2.234], [3.085, 4.521, 5.265], [6.223, 3.438, 10.197], [5.883, 8.612, 5.016], [9.126, 4.911, 5.772], [0.012, 9.989, 7.891], [3.815, 2.445, 4.146], [3.844, 9.863, 4.564], [8.998, 1.236, 5.948], [0.913, 7.478, 0.312], [10.386, 5.471, 1.695], [7.06, 7.076, 6.695], [2.102, 8.218, 8.087], [5.961, 10.33, 2.516], [8.963, 1.184, 8.97], [2.832, 8.284, 2.665], [7.979, 4.408, 2.619], [0.82, 5.084, 4.072], [6.244, 5.792, 0.926], [1.605, 10.093, 6.064], [1.405, 1.5, 7.993], [8.202, 10.029, 4.354], [8.778, 6.983, 0.118]], "Si": [[7.627, 0.721, 5.269], [4.896, 2.327, 9.859], [0.233, 0.447, 1.043], [9.479, 10.284, 9.047], [4.324, 3.432, 5.388], [1.3, 4.808, 1.561]], "Zr": [[7.764, 7.992, 4.878], [1.993, 10.003, 3.801], [2.884, 7.662, 0.586], [9.344, 5.355, 3.685], [9.828, 5.231, 10.15], [7.993, 0.383, 2.419], [3.12, 6.289, 7.627], [0.111, 4.79, 6.968], [1.767, 3.145, 4.177], [7.925, 2.875, 8.877], [8.198, 7.343, 8.284], [2.386, 10.234, 8.39], [0.645, 8.278, 6.539], [4.884, 8.687, 3.085], [2.008, 3.007, 9.243], [0.308, 1.118, 6.294], [5.555, 5.427, 9.552], [10.027, 8.039, 1.478], [6.837, 7.839, 0.709], [2.451, 6.542, 4.217], [6.953, 5.001, 6.414], [6.018, 5.461, 3.067], [5.168, 1.633, 2.691]]}}, "run_times": ["melt and quench on the learned potential PET-MAD-S 1.6 (with VASP's single points, to correct its pressure), 6 runs (97 to 102 atoms): 2,899 to 5,816 s each on 4 vCPUs (AMD EPYC, Intel Xeon).", "r²SCAN+rVV10 relaxation in VASP, 6 runs (97 to 102 atoms): 239 to 868 s each on 16 vCPUs (AMD EPYC).", "r²SCAN response to a field in VASP, 4 runs (97 to 99 atoms): 1,070 to 2,186 s each on 16 vCPUs (AMD EPYC, Intel Xeon).", "r²SCAN+rVV10 force constants in VASP, 4 runs (97 to 99 atoms): 388 to 726 s each on 16 vCPUs (AMD EPYC, Intel Xeon).", "r²SCAN+rVV10 elastic constants in VASP, 6 runs (97 to 102 atoms): 766 to 1,195 s each on 16 vCPUs (AMD EPYC, Intel Xeon).", "HSE06 levels in VASP, 4 runs (97 to 99 atoms): 115 to 248 s each on 16 vCPUs (AMD EPYC, Intel Xeon).", "r²SCAN optical spectrum in VASP, 4 runs (97 to 99 atoms): 705 to 1,226 s each on 16 vCPUs (AMD EPYC, Intel Xeon)."]}